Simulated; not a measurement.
{"formula": "Cu3PtO6", "space_group": "R3", "property": "band gap", "method": {"name": "HSE06, without phonons or spin–orbit coupling", "program": "dft", "known_error": "In our tests on nine magnetic oxides of copper, HSE06's gap was always wider than the measured one, by 1.4 eV on average."}, "notes": ["Whether the gap is direct is judged in the zone of the magnetic cell, which is twice as large as the crystal's primitive cell and folds its bands.", "HSE06 with spin–orbit coupling isn't set up here for magnets.", "Spin–orbit coupling, which is left out, may change this gap.", "The remaining notes are on the crystal's structure and ground state.", "Without a U, r²SCAN can turn an insulating oxide or halide with moments into a metal.", "r²SCAN can give a metal moments that are too large, or that the real one lacks, and can choose the wrong order."], "caution": "The crystal's structure or ground state is in some doubt; see the notes after the results.", "values": {"band_gap_eV": 0.52, "gap_type": "indirect", "least_direct_gap_eV": 0.79, "band_gap_with_spin_orbit_eV": null, "sizes_of_the_largest_moments_within_atomic_spheres_μB": {"Cu": 1.03, "O": 0.34}}, "structure": {"cell": {"a": 5.047, "c": 13.603}, "sites": [["Cu", "3a", 0, 0, 0], ["Cu", "3a", 0, 0, 0.2007], ["Cu", "3a", 0, 0, 0.4927], ["Pt", "3a", 0, 0, 0.6919], ["O", "9b", 0.0071, 0.6993, 0.5967], ["O", "9b", 0.0285, 0.3613, 0.7627]], "relaxed_in": "r²SCAN", "starting_structure": "a calculated one from the Alexandria database"}, "ground_state": {"method": "r²SCAN", "program": "dft", "energy_above_hull_meV_per_atom": 52, "band_gap_eV": 0.0, "band_gap_with_spin_orbit_eV": 0.0, "magnetic_order": "antiferromagnetic"}, "notes_on_the_results": {"notes": ["The structure was relaxed as a metal's, since r²SCAN leaves it no gap.", "The remaining notes are on the crystal's structure and ground state.", "In its magnetic order, a distortion strains the crystal by up to 1.5% and shifts atoms by up to 0.04 Å, which is averaged out in the structure that is given."]}, "run_times": {"this_property": ["HSE06 single point with band energies, 3 runs (20 atoms, 80 k-points, spin-polarised): from 3.7 min (bands at 7 k-points) to 4.0 min (bands at 15 k-points) on 16 vCPUs (AMD EPYC), summing to 12 min.", "PBEsol+U single point, 6 runs (20 atoms, 18 k-points, spin-polarised): 9 to 18 s each on 4 vCPUs (AMD EPYC), summing to 85 s.", "PBEsol+U search for the lowest filling of the orbitals (20 atoms, 18 k-points, spin-polarised, light settings): 39 s on 4 vCPUs (AMD EPYC).", "HSE06 single point with band energies (20 atoms, 80 k-points, bands at 7 k-points, spin-polarised): 21 min on 16 vCPUs (AMD EPYC).", "Together these used 8.9 vCPU-hours."]}}